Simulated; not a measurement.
{"formula": "Al2(HPO3)3", "space_group": "P6_3/m", "property": "surface energy and band edges", "of": {"face": "(1 0 -1 0)", "termination": "H, with P at 0.23 Å beneath it as cut"}, "method": {"name": "r²SCAN on a slab, with HSE06 for the band edges that are marked so", "program": "dft", "known_error": "In our tests on ten faces, ionisation energies were on average 0.4 eV off in HSE06 and 0.8 in r²SCAN, and up to 1.1 and 1.7 too low (MgO), and seven faces' affinities 0.3 and 0.4 eV off on average, and up to 0.9 and 1.2; the surface energy is untested."}, "notes": ["The band edges are the crystal's own, and leave out the face's states in the gap.", "The cut breaks 3.6 H–P (1.39 Å) and 3.6 P–O (1.55 Å) bonds per nm², for the two new faces together.", "The slab is bare and stoichiometric. A learned potential (PET-OMat) chose its cut and starting positions, from which r²SCAN relaxed it, with its middle held. A reconstruction may have been missed.", "The remaining notes are on the crystal's structure and ground state.", "The gap in r²SCAN is typically 20 to 30% too narrow, by our tests."], "caution": "Some of these results are doubtful; see the notes after them.", "values": {"surface_energy_J_per_m2": 0.55, "ionisation_energy_eV": 7.43, "electron_affinity_eV": 0.16, "ionisation_energy_hse06_eV": 8.2, "electron_affinity_hse06_eV": -0.13, "gap_at_face_eV": 4.26, "filled_surface_states_above_valence_top_eV": 0.14, "empty_surface_states_below_conduction_bottom_eV": 2.87, "tensile_surface_stress_averaged_over_directions_N_per_m": -0.1, "outer_atoms_move_out_from_slab_middle_A": {"H": -0.56}}, "structure": {"cell": {"a": 7.878, "c": 7.105}, "sites": [["Al", "4f", "1/3", "2/3", 0.0555], ["H", "6h", 0.0152, 0.1764, 0.25], ["P", "6h", 0.3612, 0.0495, 0.25], ["O", "6h", 0.1367, 0.5175, 0.25], ["O", "12i", 0.1654, 0.7217, 0.571]], "relaxed_in": "r²SCAN", "starting_structure": "a measured one from the Crystallography Open Database", "slab": {"atoms": 102, "thickness_A": 20.5, "surface_cell": {"a": 7.1, "b": 7.88, "gamma": 90.0}}}, "ground_state": {"method": "r²SCAN", "program": "dft", "energy_above_hull_meV_per_atom": 0, "magnetic_order": "none"}, "notes_on_the_results": {"notes": ["Relaxing forms new H–O bonds of 0.96 Å.", "It moves H atoms by up to 1.5 Å, so the values are of a face that has rearranged, and may no longer end as it was cut.", "The gap is wider than any in our tests, so the band edges may be off by more than in those."]}, "run_times": {"this_property": ["The learned potential PET-OMat, first guess at the structure, which DFT may not use (34 atoms): 14 s on 4 vCPUs (Intel Xeon).", "The learned potential PET-OMat, screening and relaxations of candidate slabs, 5 runs: from 15 s (at most 128 atoms) to 12 min (at most 200 atoms, 7 faces) on 16 vCPUs, summing to 27 min.", "r²SCAN relaxation in a fixed cell, 6 runs (cell with vacuum): from 17 s (102 atoms, 6 k-points, 5 steps) to 64 s (204 atoms, 4 k-points, 7 steps) on 16 vCPUs, summing to 3.9 min.", "r²SCAN single point, 9 runs (cell with vacuum): from 6 s (68 atoms, 4 k-points) to 56 s (170 atoms, 6 k-points) on 16 vCPUs, summing to 3.7 min.", "r²SCAN single point, 3 runs (34 atoms): from 17 s (30 k-points) to 29 s (40 k-points) on 4 vCPUs (Intel Xeon), summing to 66 s.", "r²SCAN single point with band energies, 3 runs (cell with vacuum): from 25 s (102 atoms, 9 k-points, bands at 16 k-points) to 3.8 min (204 atoms, 4 k-points, bands at 14 k-points) on 16 vCPUs, summing to 5.4 min.", "r²SCAN single point with band energies (34 atoms, 3×3×3 k-mesh, bands at 1 k-point): 15 s on 4 vCPUs (Intel Xeon).", "HSE06 single point with band energies (34 atoms, 3×3×3 k-mesh, bands at 2 k-points): 26 s on 16 vCPUs (Intel Xeon).", "HSE06 single point, 3 runs (cell with vacuum): from 38 s (68 atoms, 4 k-points) to 1.8 min (136 atoms, 2 k-points) on 16 vCPUs, summing to 4.0 min.", "Together these used 12 vCPU-hours.", "These runs were for 3 cuts of its faces together."]}}